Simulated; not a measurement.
{"formula": "Mn(H2PO4)2·4H2O", "space_group": "P-1", "property": "altermagnetism and spin splitting", "method": {"name": "r²SCAN+U+rVV10 (U = 1.7 eV on Mn)", "program": "dft", "known_error": "Its classing of a given order agreed with a second analysis for all 137 antiferromagnets in our tests, so it is as sure as the calculated order and structure."}, "notes": ["The remaining notes are on the crystal's structure and ground state.", "In our tests on oxides of divalent Mn or Ni, the gap in r²SCAN with a U was mostly too narrow, by up to 1.8 eV.", "r²SCAN+U+rVV10 can choose the wrong magnetic order, or give one to a crystal that really has none."], "structure": {"cell": {"a": 7.584, "b": 7.771, "c": 9.146, "alpha": 67.3, "beta": 85.52, "gamma": 73.4}, "sites": [["Mn", "2i", 0.1455, 0.2277, 0.2985], ["H", "2i", 0.0088, 0.3235, 0.8046], ["H", "2i", 0.1711, 0.6272, 0.5056], ["H", "2i", 0.1806, 0.7327, 0.8765], ["H", "2i", 0.2121, 0.8716, 0.0944], ["H", "2i", 0.3042, 0.0385, 0.0689], ["H", "2i", 0.3252, 0.994, 0.8557], ["H", "2i", 0.3289, 0.4432, 0.388], ["H", "2i", 0.3553, 0.5001, 0.6027], ["H", "2i", 0.3434, 0.8153, 0.4405], ["H", "2i", 0.413, 0.426, 0.2317], ["H", "2i", 0.4846, 0.7398, 0.134], ["H", "2i", 0.4793, 0.945, 0.3805], ["P", "2i", 0.091, 0.1009, 0.6959], ["P", "2i", 0.2454, 0.4313, 0.9161], ["O", "2i", 0.0242, 0.7945, 0.1946], ["O", "2i", 0.0441, 0.9099, 0.747], ["O", "2i", 0.0548, 0.2319, 0.5242], ["O", "2i", 0.0718, 0.4939, 0.8149], ["O", "2i", 0.263, 0.6077, 0.9521], ["O", "2i", 0.2656, 0.2567, 0.0694], ["O", "2i", 0.3007, 0.0618, 0.7385], ["O", "2i", 0.3048, 0.5822, 0.4954], ["O", "2i", 0.3215, 0.9159, 0.0516], ["O", "2i", 0.3462, 0.365, 0.3219], ["O", "2i", 0.3514, 0.9492, 0.4042], ["O", "2i", 0.4146, 0.3842, 0.8112]], "relaxed_in": "r²SCAN+U+rVV10 (U = 1.7 eV on Mn)", "starting_structure": "a calculated one from the Materials Cloud three-dimensional crystals database, as copied in the data set Massive Atomic Diversity"}, "values": {"is_altermagnet": false, "largest_spin_moment_within_a_sphere_μB": 4.27}, "ground_state": {"method": "r²SCAN+U+rVV10", "program": "dft", "energy_above_hull_meV_per_atom": 0, "magnetic_order": "antiferromagnetic"}, "notes_on_the_results": {"notes": ["In the calculated order, spins are opposed in all of the Mn–Mn pairs at 4.91 Å and in all at 5.60 Å. The real crystal's pattern can be another.", "It isn't an altermagnet, since an inversion takes one spin's atoms to the other's, which makes the two spins' bands the same at every k-point. None of the orders that were searched is one."]}}